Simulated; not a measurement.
{"formula": "Cr5O12", "space_group": "Pbcn", "property": "infrared spectrum", "method": {"name": "r²SCAN+U (U = 1 eV on Cr), from the harmonic vibrations at Γ and the Born charges, with those charges from Berry phases, and with the electronic permittivity in HSE06", "program": "dft", "known_error": "In our tests of r²SCAN on 200 measured infrared and Raman lines of 41 crystals, half of the frequencies were within 1.6% and nine in ten within 7%, soft ones worst, but no intensity was compared with a measurement; none of those tests was on a magnet."}, "notes": ["In our tests HSE06's electronic permittivity was 5% below the measured one in MnO, and 7 to 25% below PBEsol+U's in four oxides.", "By symmetry, the optical modes are 25Ag + 26B1g + 25B2g + 26B3g, seen in Raman spectra alone; 25B1u + 24B2u + 25B3u, seen in infrared spectra alone; and 25Au, seen in neither.", "Only a few kinds of bond are examined in naming a mode's motion, so it may also stretch others.", "The lines are at their harmonic, transverse frequencies. Stability away from Γ wasn't calculated. Intensities are areas, averaged over directions and for a mole of the formula as it's written. A relative one has the largest as 100, and is null where symmetry forbids the line. Brackets give the direction of the field that is absorbed. Only the main shares of the kinetic energy are given.", "The remaining notes are on the crystal's structure and ground state.", "In our tests on oxides, the gap in r²SCAN with a U missed measured ones by 0.5 eV on average, and was about as often too wide as too narrow.", "r²SCAN+U can choose the wrong magnetic order, or give one to a crystal that really has none."], "caution": "Some of these results are doubtful; see the notes after them.", "structure": {"cell": {"a": 12.022, "b": 8.213, "c": 8.19}, "sites": [["Cr", "4c", 0, 0.1054, 0.25], ["Cr", "8d", 0.0869, 0.2521, 0.6101], ["Cr", "8d", 0.172, 0.3892, 0.9743], ["O", "8d", 0.0707, 0.2241, 0.3758], ["O", "8d", 0.0794, 0.2753, 0.8544], ["O", "8d", 0.0798, 0.0138, 0.6421], ["O", "8d", 0.0998, 0.4863, 0.5916], ["O", "8d", 0.2465, 0.4926, 0.8598], ["O", "8d", 0.2477, 0.2294, 0.589]], "relaxed_in": "r²SCAN+U (U = 1 eV on Cr)", "starting_structure": "a calculated one from the Materials Project"}, "values": {"infrared_active_lines": 74, "strongest_line_cm-1": 884, "its_intensity_km_per_mol": 1789, "total_intensity_km_per_mol": 15627, "highest_polar_longitudinal_frequency_cm-1": 1106, "lines": [{"frequency_cm-1": 83, "symmetry": "B3u (∥ a)", "relative_intensity": 0, "raman_active": false, "kinetic_energy": "Cr 58%, O 42%"}, {"frequency_cm-1": 90, "symmetry": "Au", "relative_intensity": null, "raman_active": false, "kinetic_energy": "Cr 59%, O 41%"}, {"frequency_cm-1": 98, "symmetry": "B3g", "relative_intensity": null, "raman_active": true, "kinetic_energy": "O 51%, Cr 49%"}, {"frequency_cm-1": 105, "symmetry": "B1u (∥ c)", "relative_intensity": 0, "raman_active": false, "kinetic_energy": "Cr 51%, O 49%"}, {"frequency_cm-1": 105, "symmetry": "Ag", "relative_intensity": null, "raman_active": true, "kinetic_energy": "O 50%, Cr 50%"}, {"frequency_cm-1": 107, "symmetry": "B3g", "relative_intensity": null, "raman_active": true, "kinetic_energy": "Cr 54%, O 46%"}, {"frequency_cm-1": 111, "symmetry": "B1g", "relative_intensity": null, "raman_active": true, "kinetic_energy": "O 58%, Cr 42%"}, {"frequency_cm-1": 117, "symmetry": "B1g", "relative_intensity": null, "raman_active": true, "kinetic_energy": "Cr 54%, O 46%"}, {"frequency_cm-1": 118, "symmetry": "Au", "relative_intensity": null, "raman_active": false, "kinetic_energy": "O 52%, Cr 48%"}, {"frequency_cm-1": 124, "symmetry": "B3u (∥ a)", "relative_intensity": 0, "raman_active": false, "kinetic_energy": "O 55%, Cr 45%"}, {"frequency_cm-1": 125, "symmetry": "B1u (∥ c)", "relative_intensity": 0, "raman_active": false, "kinetic_energy": "Cr 54%, O 46%"}, {"frequency_cm-1": 126, "symmetry": "B3g", "relative_intensity": null, "raman_active": true, "kinetic_energy": "Cr 55%, O 45%"}, {"frequency_cm-1": 133, "symmetry": "B2g", "relative_intensity": null, "raman_active": true, "kinetic_energy": "Cr 52%, O 48%"}, {"frequency_cm-1": 140, "symmetry": "Ag", "relative_intensity": null, "raman_active": true, "kinetic_energy": "Cr 58%, O 42%"}, {"frequency_cm-1": 141, "symmetry": "B2g", "relative_intensity": null, "raman_active": true, "kinetic_energy": "O 67%, Cr 33%"}, {"frequency_cm-1": 142, "symmetry": "B1g", "relative_intensity": null, "raman_active": true, "kinetic_energy": "O 61%, Cr 39%"}, {"frequency_cm-1": 143, "symmetry": "B2u (∥ b)", "relative_intensity": 0, "raman_active": false, "kinetic_energy": "O 62%, Cr 38%"}, {"frequency_cm-1": 144, "symmetry": "Au", "relative_intensity": null, "raman_active": false, "kinetic_energy": "O 57%, Cr 43%"}, {"frequency_cm-1": 144, "symmetry": "B3g", "relative_intensity": null, "raman_active": true, "kinetic_energy": "O 70%, Cr 30%"}, {"frequency_cm-1": 150, "symmetry": "B3u (∥ a)", "relative_intensity": 0, "raman_active": false, "kinetic_energy": "O 59%, Cr 41%"}, {"frequency_cm-1": 151, "symmetry": "B1g", "relative_intensity": null, "raman_active": true, "kinetic_energy": "O 68%, Cr 32%"}, {"frequency_cm-1": 152, "symmetry": "Ag", "relative_intensity": null, "raman_active": true, "kinetic_energy": "O 59%, Cr 41%"}, {"frequency_cm-1": 160, "symmetry": "B1g", "relative_intensity": null, "raman_active": true, "kinetic_energy": "Cr 54%, O 46%"}, {"frequency_cm-1": 163, "symmetry": "Au", "relative_intensity": null, "raman_active": false, "kinetic_energy": "O 58%, Cr 42%"}, {"frequency_cm-1": 163, "symmetry": "B1u (∥ c)", "relative_intensity": 0, "raman_active": false, "kinetic_energy": "O 64%, Cr 36%"}, {"frequency_cm-1": 163, "symmetry": "B3u (∥ a)", "relative_intensity": 0, "raman_active": false, "kinetic_energy": "O 51%, Cr 49%"}, {"frequency_cm-1": 164, "symmetry": "B3g", "relative_intensity": null, "raman_active": true, "kinetic_energy": "Cr 55%, O 45%"}, {"frequency_cm-1": 166, "symmetry": "B2g", "relative_intensity": null, "raman_active": true, "kinetic_energy": "O 64%, Cr 36%"}, {"frequency_cm-1": 167, "symmetry": "B2u (∥ b)", "relative_intensity": 0, "raman_active": false, "kinetic_energy": "O 71%, Cr 29%"}, {"frequency_cm-1": 172, "symmetry": "Ag", "relative_intensity": null, "raman_active": true, "kinetic_energy": "O 66%, Cr 34%"}, {"frequency_cm-1": 175, "symmetry": "B3g", "relative_intensity": null, "raman_active": true, "kinetic_energy": "O 72%, Cr 28%"}, {"frequency_cm-1": 176, "symmetry": "B1u (∥ c)", "relative_intensity": 0, "raman_active": false, "kinetic_energy": "O 56%, Cr 44%"}, {"frequency_cm-1": 176, "symmetry": "B2g", "relative_intensity": null, "raman_active": true, "kinetic_energy": "Cr 52%, O 48%"}, {"frequency_cm-1": 177, "symmetry": "B2u (∥ b)", "relative_intensity": 0, "raman_active": false, "kinetic_energy": "O 57%, Cr 43%"}, {"frequency_cm-1": 179, "symmetry": "B1g", "relative_intensity": null, "raman_active": true, "kinetic_energy": "O 59%, Cr 41%"}, {"frequency_cm-1": 179, "symmetry": "B1u (∥ c)", "relative_intensity": 0, "raman_active": false, "kinetic_energy": "O 77%, Cr 23%"}, {"frequency_cm-1": 187, "symmetry": "B3u (∥ a)", "relative_intensity": 0, "raman_active": false, "kinetic_energy": "O 58%, Cr 42%"}, {"frequency_cm-1": 189, "symmetry": "B3g", "relative_intensity": null, "raman_active": true, "kinetic_energy": "O 67%, Cr 33%"}, {"frequency_cm-1": 190, "symmetry": "B1g", "relative_intensity": null, "raman_active": true, "kinetic_energy": "O 72%, Cr 28%"}, {"frequency_cm-1": 190, "symmetry": "B2g", "relative_intensity": null, "raman_active": true, "kinetic_energy": "O 73%, Cr 27%"}, {"frequency_cm-1": 199, "symmetry": "Ag", "relative_intensity": null, "raman_active": true, "kinetic_energy": "O 69%, Cr 31%"}, {"frequency_cm-1": 203, "symmetry": "Au", "relative_intensity": null, "raman_active": false, "kinetic_energy": "O 91%"}, {"frequency_cm-1": 206, "symmetry": "B2u (∥ b)", "relative_intensity": 0, "raman_active": false, "kinetic_energy": "O 72%, Cr 28%"}, {"frequency_cm-1": 208, "symmetry": "B2g", "relative_intensity": null, "raman_active": true, "kinetic_energy": "O 71%, Cr 29%"}, {"frequency_cm-1": 211, "symmetry": "B3u (∥ a)", "relative_intensity": 0, "raman_active": false, "kinetic_energy": "O 88%"}, {"frequency_cm-1": 213, "symmetry": "B1u (∥ c)", "relative_intensity": 0, "raman_active": false, "kinetic_energy": "O 78%, Cr 22%"}, {"frequency_cm-1": 213, "symmetry": "Au", "relative_intensity": null, "raman_active": false, "kinetic_energy": "O 70%, Cr 30%"}, {"frequency_cm-1": 217, "symmetry": "B3g", "relative_intensity": null, "raman_active": true, "kinetic_energy": "O 69%, Cr 31%"}, {"frequency_cm-1": 217, "symmetry": "B3u (∥ a)", "relative_intensity": 1, "raman_active": false, "kinetic_energy": "O 89%"}, {"frequency_cm-1": 218, "symmetry": "B1g", "relative_intensity": null, "raman_active": true, "kinetic_energy": "O 61%, Cr 39%"}, {"frequency_cm-1": 224, "symmetry": "Ag", "relative_intensity": null, "raman_active": true, "kinetic_energy": "O 64%, Cr 36%"}, {"frequency_cm-1": 225, "symmetry": "B1u (∥ c)", "relative_intensity": 2, "raman_active": false, "kinetic_energy": "O 69%, Cr 31%"}, {"frequency_cm-1": 230, "symmetry": "B1g", "relative_intensity": null, "raman_active": true, "kinetic_energy": "O 66%, Cr 34%"}, {"frequency_cm-1": 234, "symmetry": "Ag", "relative_intensity": null, "raman_active": true, "kinetic_energy": "O 58%, Cr 42%"}, {"frequency_cm-1": 235, "symmetry": "B3u (∥ a)", "relative_intensity": 0, "raman_active": false, "kinetic_energy": "O 94%"}, {"frequency_cm-1": 237, "symmetry": "B2u (∥ b)", "relative_intensity": 0, "raman_active": false, "kinetic_energy": "O 51%, Cr 49%"}, {"frequency_cm-1": 239, "symmetry": "Au", "relative_intensity": null, "raman_active": false, "kinetic_energy": "O 74%, Cr 26%"}, {"frequency_cm-1": 243, "symmetry": "B2u (∥ b)", "relative_intensity": 0, "raman_active": false, "kinetic_energy": "O 78%, Cr 22%"}, {"frequency_cm-1": 248, "symmetry": "B3g", "relative_intensity": null, "raman_active": true, "kinetic_energy": "O 68%, Cr 32%"}, {"frequency_cm-1": 248, "symmetry": "B2u (∥ b)", "relative_intensity": 2, "raman_active": false, "kinetic_energy": "O 69%, Cr 31%"}, {"frequency_cm-1": 251, "symmetry": "B2g", "relative_intensity": null, "raman_active": true, "kinetic_energy": "O 57%, Cr 43%"}, {"frequency_cm-1": 256, "symmetry": "Au", "relative_intensity": null, "raman_active": false, "kinetic_energy": "O 72%, Cr 28%"}, {"frequency_cm-1": 258, "symmetry": "B3g", "relative_intensity": null, "raman_active": true, "kinetic_energy": "O 87%"}, {"frequency_cm-1": 261, "symmetry": "B3u (∥ a)", "relative_intensity": 2, "raman_active": false, "kinetic_energy": "Cr 68%, O 32%"}, {"frequency_cm-1": 261, "symmetry": "B1u (∥ c)", "relative_intensity": 2, "raman_active": false, "kinetic_energy": "O 58%, Cr 42%"}, {"frequency_cm-1": 269, "symmetry": "Ag", "relative_intensity": null, "raman_active": true, "kinetic_energy": "O 88%"}, {"frequency_cm-1": 271, "symmetry": "B1u (∥ c)", "relative_intensity": 0, "raman_active": false, "kinetic_energy": "O 82%, Cr 18%"}, {"frequency_cm-1": 272, "symmetry": "B2g", "relative_intensity": null, "raman_active": true, "kinetic_energy": "O 61%, Cr 39%"}, {"frequency_cm-1": 273, "symmetry": "B2u (∥ b)", "relative_intensity": 2, "raman_active": false, "kinetic_energy": "O 76%, Cr 24%"}, {"frequency_cm-1": 280, "symmetry": "B1g", "relative_intensity": null, "raman_active": true, "kinetic_energy": "O 75%, Cr 25%"}, {"frequency_cm-1": 282, "symmetry": "Au", "relative_intensity": null, "raman_active": false, "kinetic_energy": "Cr 57%, O 43%"}, {"frequency_cm-1": 285, "symmetry": "B1u (∥ c)", "relative_intensity": 3, "raman_active": false, "kinetic_energy": "O 81%, Cr 19%"}, {"frequency_cm-1": 289, "symmetry": "B3u (∥ a)", "relative_intensity": 0, "raman_active": false, "kinetic_energy": "O 81%, Cr 19%"}, {"frequency_cm-1": 291, "symmetry": "B2g", "relative_intensity": null, "raman_active": true, "kinetic_energy": "O 73%, Cr 27%"}, {"frequency_cm-1": 297, "symmetry": "B3g", "relative_intensity": null, "raman_active": true, "kinetic_energy": "O 62%, Cr 38%"}, {"frequency_cm-1": 297, "symmetry": "Ag", "relative_intensity": null, "raman_active": true, "kinetic_energy": "O 58%, Cr 42%"}, {"frequency_cm-1": 300, "symmetry": "B1g", "relative_intensity": null, "raman_active": true, "kinetic_energy": "O 67%, Cr 33%"}, {"frequency_cm-1": 305, "symmetry": "B2u (∥ b)", "relative_intensity": 4, "raman_active": false, "kinetic_energy": "Cr 50%, O 50%"}, {"frequency_cm-1": 311, "symmetry": "Au", "relative_intensity": null, "raman_active": false, "kinetic_energy": "O 51%, Cr 49%"}, {"frequency_cm-1": 311, "symmetry": "Ag", "relative_intensity": null, "raman_active": true, "kinetic_energy": "O 57%, Cr 43%"}, {"frequency_cm-1": 317, "symmetry": "B2g", "relative_intensity": null, "raman_active": true, "kinetic_energy": "Cr 53%, O 47%"}, {"frequency_cm-1": 319, "symmetry": "B1u (∥ c)", "relative_intensity": 0, "raman_active": false, "kinetic_energy": "O 58%, Cr 42%"}, {"frequency_cm-1": 322, "symmetry": "B1g", "relative_intensity": null, "raman_active": true, "kinetic_energy": "O 62%, Cr 38%"}, {"frequency_cm-1": 329, "symmetry": "B2g", "relative_intensity": null, "raman_active": true, "kinetic_energy": "O 69%, Cr 31%"}, {"frequency_cm-1": 333, "symmetry": "Au", "relative_intensity": null, "raman_active": false, "kinetic_energy": "O 80%, Cr 20%"}, {"frequency_cm-1": 336, "symmetry": "B3u (∥ a)", "relative_intensity": 16, "raman_active": false, "kinetic_energy": "O 69%, Cr 31%"}, {"frequency_cm-1": 337, "symmetry": "B3g", "relative_intensity": null, "raman_active": true, "kinetic_energy": "O 60%, Cr 40%"}, {"frequency_cm-1": 337, "symmetry": "Ag", "relative_intensity": null, "raman_active": true, "kinetic_energy": "O 69%, Cr 31%"}, {"frequency_cm-1": 342, "symmetry": "B2u (∥ b)", "relative_intensity": 18, "raman_active": false, "kinetic_energy": "O 71%, Cr 29%"}, {"frequency_cm-1": 349, "symmetry": "Ag", "relative_intensity": null, "raman_active": true, "kinetic_energy": "O 74%, Cr 26%"}, {"frequency_cm-1": 352, "symmetry": "B2g", "relative_intensity": null, "raman_active": true, "kinetic_energy": "O 77%, Cr 23%"}, {"frequency_cm-1": 352, "symmetry": "B1u (∥ c)", "relative_intensity": 2, "raman_active": false, "kinetic_energy": "O 75%, Cr 25%"}, {"frequency_cm-1": 358, "symmetry": "B3u (∥ a)", "relative_intensity": 10, "raman_active": false, "kinetic_energy": "O 68%, Cr 32%"}, {"frequency_cm-1": 359, "symmetry": "B2u (∥ b)", "relative_intensity": 3, "raman_active": false, "kinetic_energy": "O 56%, Cr 44%"}, {"frequency_cm-1": 365, "symmetry": "B1u (∥ c)", "relative_intensity": 9, "raman_active": false, "kinetic_energy": "O 67%, Cr 33%"}, {"frequency_cm-1": 366, "symmetry": "B1g", "relative_intensity": null, "raman_active": true, "kinetic_energy": "O 79%, Cr 21%"}, {"frequency_cm-1": 367, "symmetry": "B3g", "relative_intensity": null, "raman_active": true, "kinetic_energy": "O 71%, Cr 29%"}, {"frequency_cm-1": 372, "symmetry": "B3u (∥ a)", "relative_intensity": 2, "raman_active": false, "kinetic_energy": "O 63%, Cr 37%"}, {"frequency_cm-1": 372, "symmetry": "B3g", "relative_intensity": null, "raman_active": true, "kinetic_energy": "O 80%, Cr 20%"}, {"frequency_cm-1": 374, "symmetry": "Au", "relative_intensity": null, "raman_active": false, "kinetic_energy": "O 60%, Cr 40%"}, {"frequency_cm-1": 375, "symmetry": "B3u (∥ a)", "relative_intensity": 2, "raman_active": false, "kinetic_energy": "O 77%, Cr 23%"}, {"frequency_cm-1": 379, "symmetry": "B2u (∥ b)", "relative_intensity": 0, "raman_active": false, "kinetic_energy": "O 72%, Cr 28%"}, {"frequency_cm-1": 381, "symmetry": "B1g", "relative_intensity": null, "raman_active": true, "kinetic_energy": "O 74%, Cr 26%"}, {"frequency_cm-1": 381, "symmetry": "B1u (∥ c)", "relative_intensity": 0, "raman_active": false, "kinetic_energy": "O 73%, Cr 27%"}, {"frequency_cm-1": 381, "symmetry": "B2g", "relative_intensity": null, "raman_active": true, "kinetic_energy": "O 76%, Cr 24%"}, {"frequency_cm-1": 384, "symmetry": "Au", "relative_intensity": null, "raman_active": false, "kinetic_energy": "O 80%, Cr 20%"}, {"frequency_cm-1": 385, "symmetry": "Ag", "relative_intensity": null, "raman_active": true, "kinetic_energy": "O 80%, Cr 20%"}, {"frequency_cm-1": 388, "symmetry": "B1u (∥ c)", "relative_intensity": 15, "raman_active": false, "kinetic_energy": "O 66%, Cr 34%"}, {"frequency_cm-1": 393, "symmetry": "B1g", "relative_intensity": null, "raman_active": true, "kinetic_energy": "O 67%, Cr 33%"}, {"frequency_cm-1": 398, "symmetry": "B3g", "relative_intensity": null, "raman_active": true, "kinetic_energy": "O 77%, Cr 23%"}, {"frequency_cm-1": 398, "symmetry": "Ag", "relative_intensity": null, "raman_active": true, "kinetic_energy": "O 63%, Cr 37%"}, {"frequency_cm-1": 408, "symmetry": "Au", "relative_intensity": null, "raman_active": false, "kinetic_energy": "O 75%, Cr 25%"}, {"frequency_cm-1": 408, "symmetry": "B2g", "relative_intensity": null, "raman_active": true, "kinetic_energy": "O 83%, Cr 17%"}, {"frequency_cm-1": 409, "symmetry": "B3g", "relative_intensity": null, "raman_active": true, "kinetic_energy": "O 59%, Cr 41%"}, {"frequency_cm-1": 409, "symmetry": "B1g", "relative_intensity": null, "raman_active": true, "kinetic_energy": "O 77%, Cr 23%"}, {"frequency_cm-1": 410, "symmetry": "B3u (∥ a)", "relative_intensity": 2, "raman_active": false, "kinetic_energy": "O 64%, Cr 36%"}, {"frequency_cm-1": 413, "symmetry": "B2u (∥ b)", "relative_intensity": 0, "raman_active": false, "kinetic_energy": "O 73%, Cr 27%"}, {"frequency_cm-1": 415, "symmetry": "Au", "relative_intensity": null, "raman_active": false, "kinetic_energy": "O 92%"}, {"frequency_cm-1": 417, "symmetry": "Ag", "relative_intensity": null, "raman_active": true, "kinetic_energy": "O 95%"}, {"frequency_cm-1": 418, "symmetry": "B2u (∥ b)", "relative_intensity": 6, "raman_active": false, "kinetic_energy": "O 96%"}, {"frequency_cm-1": 419, "symmetry": "B2g", "relative_intensity": null, "raman_active": true, "kinetic_energy": "O 87%"}, {"frequency_cm-1": 427, "symmetry": "B3u (∥ a)", "relative_intensity": 12, "raman_active": false, "kinetic_energy": "O 82%, Cr 18%"}, {"frequency_cm-1": 427, "symmetry": "B3g", "relative_intensity": null, "raman_active": true, "kinetic_energy": "O 84%, Cr 16%"}, {"frequency_cm-1": 430, "symmetry": "B1u (∥ c)", "relative_intensity": 22, "raman_active": false, "kinetic_energy": "O 80%, Cr 20%"}, {"frequency_cm-1": 436, "symmetry": "B1g", "relative_intensity": null, "raman_active": true, "kinetic_energy": "O 80%, Cr 20%"}, {"frequency_cm-1": 437, "symmetry": "Ag", "relative_intensity": null, "raman_active": true, "kinetic_energy": "O 81%, Cr 19%"}, {"frequency_cm-1": 437, "symmetry": "Au", "relative_intensity": null, "raman_active": false, "kinetic_energy": "O 82%, Cr 18%"}, {"frequency_cm-1": 438, "symmetry": "B1g", "relative_intensity": null, "raman_active": true, "kinetic_energy": "O 76%, Cr 24%"}, {"frequency_cm-1": 440, "symmetry": "B2u (∥ b)", "relative_intensity": 12, "raman_active": false, "kinetic_energy": "O 87%"}, {"frequency_cm-1": 441, "symmetry": "B3g", "relative_intensity": null, "raman_active": true, "kinetic_energy": "O 81%, Cr 19%"}, {"frequency_cm-1": 443, "symmetry": "B2u (∥ b)", "relative_intensity": 10, "raman_active": false, "kinetic_energy": "O 81%, Cr 19%"}, {"frequency_cm-1": 444, "symmetry": "B1u (∥ c)", "relative_intensity": 5, "raman_active": false, "kinetic_energy": "O 76%, Cr 24%"}, {"frequency_cm-1": 444, "symmetry": "B3u (∥ a)", "relative_intensity": 5, "raman_active": false, "kinetic_energy": "O 75%, Cr 25%"}, {"frequency_cm-1": 445, "symmetry": "Au", "relative_intensity": null, "raman_active": false, "kinetic_energy": "O 84%, Cr 16%"}, {"frequency_cm-1": 446, "symmetry": "B2g", "relative_intensity": null, "raman_active": true, "kinetic_energy": "O 85%, Cr 15%"}, {"frequency_cm-1": 448, "symmetry": "Ag", "relative_intensity": null, "raman_active": true, "kinetic_energy": "O 86%"}, {"frequency_cm-1": 453, "symmetry": "B3u (∥ a)", "relative_intensity": 3, "raman_active": false, "kinetic_energy": "O 84%, Cr 16%"}, {"frequency_cm-1": 453, "symmetry": "B2g", "relative_intensity": null, "raman_active": true, "kinetic_energy": "O 75%, Cr 25%"}, {"frequency_cm-1": 459, "symmetry": "B1g", "relative_intensity": null, "raman_active": true, "kinetic_energy": "O 77%, Cr 23%"}, {"frequency_cm-1": 459, "symmetry": "B2g", "relative_intensity": null, "raman_active": true, "kinetic_energy": "O 80%, Cr 20%"}, {"frequency_cm-1": 459, "symmetry": "B2u (∥ b)", "relative_intensity": 7, "raman_active": false, "kinetic_energy": "O 76%, Cr 24%"}, {"frequency_cm-1": 460, "symmetry": "Ag", "relative_intensity": null, "raman_active": true, "kinetic_energy": "O 85%, Cr 15%"}, {"frequency_cm-1": 461, "symmetry": "B3g", "relative_intensity": null, "raman_active": true, "kinetic_energy": "O 83%, Cr 17%"}, {"frequency_cm-1": 465, "symmetry": "Au", "relative_intensity": null, "raman_active": false, "kinetic_energy": "O 80%, Cr 20%"}, {"frequency_cm-1": 471, "symmetry": "Ag", "relative_intensity": null, "raman_active": true, "kinetic_energy": "O 83%, Cr 17%"}, {"frequency_cm-1": 471, "symmetry": "Au", "relative_intensity": null, "raman_active": false, "kinetic_energy": "O 83%, Cr 17%"}, {"frequency_cm-1": 471, "symmetry": "B1u (∥ c)", "relative_intensity": 0, "raman_active": false, "kinetic_energy": "O 73%, Cr 27%"}, {"frequency_cm-1": 478, "symmetry": "B2u (∥ b)", "relative_intensity": 8, "raman_active": false, "kinetic_energy": "O 83%, Cr 17%"}, {"frequency_cm-1": 480, "symmetry": "B2g", "relative_intensity": null, "raman_active": true, "kinetic_energy": "O 83%, Cr 17%"}, {"frequency_cm-1": 482, "symmetry": "B1g", "relative_intensity": null, "raman_active": true, "kinetic_energy": "O 87%"}, {"frequency_cm-1": 484, "symmetry": "B3g", "relative_intensity": null, "raman_active": true, "kinetic_energy": "O 84%, Cr 16%"}, {"frequency_cm-1": 494, "symmetry": "B3u (∥ a)", "relative_intensity": 18, "raman_active": false, "kinetic_energy": "O 86%"}, {"frequency_cm-1": 498, "symmetry": "B1u (∥ c)", "relative_intensity": 22, "raman_active": false, "kinetic_energy": "O 87%"}, {"frequency_cm-1": 707, "symmetry": "B3u (∥ a)", "relative_intensity": 88, "raman_active": false, "kinetic_energy": "O 70%, Cr 30%", "motion": "stretches Cr–O"}, {"frequency_cm-1": 710, "symmetry": "B3g", "relative_intensity": null, "raman_active": true, "kinetic_energy": "O 72%, Cr 28%", "motion": "stretches Cr–O"}, {"frequency_cm-1": 713, "symmetry": "B1g", "relative_intensity": null, "raman_active": true, "kinetic_energy": "O 76%, Cr 24%", "motion": "stretches Cr–O"}, {"frequency_cm-1": 735, "symmetry": "B1u (∥ c)", "relative_intensity": 47, "raman_active": false, "kinetic_energy": "O 76%, Cr 24%", "motion": "stretches Cr–O"}, {"frequency_cm-1": 752, "symmetry": "Au", "relative_intensity": null, "raman_active": false, "kinetic_energy": "O 75%, Cr 25%", "motion": "stretches Cr–O"}, {"frequency_cm-1": 755, "symmetry": "Ag", "relative_intensity": null, "raman_active": true, "kinetic_energy": "O 75%, Cr 25%", "motion": "stretches Cr–O"}, {"frequency_cm-1": 768, "symmetry": "B2u (∥ b)", "relative_intensity": 80, "raman_active": false, "kinetic_energy": "O 82%, Cr 18%", "motion": "stretches Cr–O"}, {"frequency_cm-1": 771, "symmetry": "B2g", "relative_intensity": null, "raman_active": true, "kinetic_energy": "O 79%, Cr 21%", "motion": "stretches Cr–O"}, {"frequency_cm-1": 851, "symmetry": "B2u (∥ b)", "relative_intensity": 25, "raman_active": false, "kinetic_energy": "O 70%, Cr 30%", "motion": "stretches Cr–O"}, {"frequency_cm-1": 853, "symmetry": "B1u (∥ c)", "relative_intensity": 18, "raman_active": false, "kinetic_energy": "O 72%, Cr 28%", "motion": "stretches Cr–O"}, {"frequency_cm-1": 855, "symmetry": "Ag", "relative_intensity": null, "raman_active": true, "kinetic_energy": "O 80%, Cr 20%", "motion": "stretches Cr–O"}, {"frequency_cm-1": 855, "symmetry": "B3g", "relative_intensity": null, "raman_active": true, "kinetic_energy": "O 73%, Cr 27%", "motion": "stretches Cr–O"}, {"frequency_cm-1": 856, "symmetry": "Au", "relative_intensity": null, "raman_active": false, "kinetic_energy": "O 78%, Cr 22%", "motion": "stretches Cr–O"}, {"frequency_cm-1": 858, "symmetry": "B1g", "relative_intensity": null, "raman_active": true, "kinetic_energy": "O 75%, Cr 25%", "motion": "stretches Cr–O"}, {"frequency_cm-1": 865, "symmetry": "B3u (∥ a)", "relative_intensity": 97, "raman_active": false, "kinetic_energy": "O 69%, Cr 31%", "motion": "stretches Cr–O"}, {"frequency_cm-1": 867, "symmetry": "B3u (∥ a)", "relative_intensity": 27, "raman_active": false, "kinetic_energy": "O 85%, Cr 15%", "motion": "stretches Cr–O"}, {"frequency_cm-1": 871, "symmetry": "B2g", "relative_intensity": null, "raman_active": true, "kinetic_energy": "O 83%, Cr 17%", "motion": "stretches Cr–O"}, {"frequency_cm-1": 871, "symmetry": "B3g", "relative_intensity": null, "raman_active": true, "kinetic_energy": "O 68%, Cr 32%", "motion": "stretches Cr–O"}, {"frequency_cm-1": 875, "symmetry": "B1g", "relative_intensity": null, "raman_active": true, "kinetic_energy": "O 76%, Cr 24%", "motion": "stretches Cr–O"}, {"frequency_cm-1": 880, "symmetry": "Au", "relative_intensity": null, "raman_active": false, "kinetic_energy": "O 82%, Cr 18%", "motion": "stretches Cr–O"}, {"frequency_cm-1": 883, "symmetry": "Ag", "relative_intensity": null, "raman_active": true, "kinetic_energy": "O 82%, Cr 18%", "motion": "stretches Cr–O"}, {"frequency_cm-1": 883, "symmetry": "B1g", "relative_intensity": null, "raman_active": true, "kinetic_energy": "O 70%, Cr 30%", "motion": "stretches Cr–O"}, {"frequency_cm-1": 884, "symmetry": "B1u (∥ c)", "relative_intensity": 100, "raman_active": false, "kinetic_energy": "O 74%, Cr 26%", "motion": "stretches Cr–O"}, {"frequency_cm-1": 885, "symmetry": "B2g", "relative_intensity": null, "raman_active": true, "kinetic_energy": "O 85%, Cr 15%", "motion": "stretches Cr–O"}, {"frequency_cm-1": 887, "symmetry": "B2u (∥ b)", "relative_intensity": 74, "raman_active": false, "kinetic_energy": "O 83%, Cr 17%", "motion": "stretches Cr–O"}, {"frequency_cm-1": 891, "symmetry": "Ag", "relative_intensity": null, "raman_active": true, "kinetic_energy": "O 75%, Cr 25%", "motion": "stretches Cr–O"}, {"frequency_cm-1": 891, "symmetry": "B3u (∥ a)", "relative_intensity": 2, "raman_active": false, "kinetic_energy": "O 68%, Cr 32%", "motion": "stretches Cr–O"}, {"frequency_cm-1": 892, "symmetry": "B3g", "relative_intensity": null, "raman_active": true, "kinetic_energy": "O 80%, Cr 20%", "motion": "stretches Cr–O"}, {"frequency_cm-1": 896, "symmetry": "B1u (∥ c)", "relative_intensity": 19, "raman_active": false, "kinetic_energy": "O 74%, Cr 26%", "motion": "stretches Cr–O"}, {"frequency_cm-1": 910, "symmetry": "Au", "relative_intensity": null, "raman_active": false, "kinetic_energy": "O 91%", "motion": "stretches Cr–O"}, {"frequency_cm-1": 913, "symmetry": "B2u (∥ b)", "relative_intensity": 13, "raman_active": false, "kinetic_energy": "O 93%", "motion": "stretches Cr–O"}, {"frequency_cm-1": 932, "symmetry": "B2g", "relative_intensity": null, "raman_active": true, "kinetic_energy": "O 81%, Cr 19%", "motion": "stretches Cr–O"}, {"frequency_cm-1": 934, "symmetry": "Ag", "relative_intensity": null, "raman_active": true, "kinetic_energy": "O 85%", "motion": "stretches Cr–O"}, {"frequency_cm-1": 935, "symmetry": "B1u (∥ c)", "relative_intensity": 4, "raman_active": false, "kinetic_energy": "O 71%, Cr 29%", "motion": "stretches Cr–O"}, {"frequency_cm-1": 937, "symmetry": "B3u (∥ a)", "relative_intensity": 0, "raman_active": false, "kinetic_energy": "O 73%, Cr 27%", "motion": "stretches Cr–O"}, {"frequency_cm-1": 948, "symmetry": "B2g", "relative_intensity": null, "raman_active": true, "kinetic_energy": "O 74%, Cr 26%", "motion": "stretches Cr–O"}, {"frequency_cm-1": 951, "symmetry": "B3g", "relative_intensity": null, "raman_active": true, "kinetic_energy": "O 71%, Cr 29%", "motion": "stretches Cr–O"}, {"frequency_cm-1": 959, "symmetry": "B1g", "relative_intensity": null, "raman_active": true, "kinetic_energy": "O 71%, Cr 29%", "motion": "stretches Cr–O"}, {"frequency_cm-1": 969, "symmetry": "B2u (∥ b)", "relative_intensity": 24, "raman_active": false, "kinetic_energy": "O 75%, Cr 25%", "motion": "stretches Cr–O"}, {"frequency_cm-1": 976, "symmetry": "Au", "relative_intensity": null, "raman_active": false, "kinetic_energy": "O 74%, Cr 26%", "motion": "stretches Cr–O"}, {"frequency_cm-1": 1093, "symmetry": "B1u (∥ c)", "relative_intensity": 10, "raman_active": false, "kinetic_energy": "O 75%, Cr 25%", "motion": "stretches Cr–O"}, {"frequency_cm-1": 1094, "symmetry": "Ag", "relative_intensity": null, "raman_active": true, "kinetic_energy": "O 75%, Cr 25%", "motion": "stretches Cr–O"}, {"frequency_cm-1": 1097, "symmetry": "B3u (∥ a)", "relative_intensity": 9, "raman_active": false, "kinetic_energy": "O 75%, Cr 25%", "motion": "stretches Cr–O"}, {"frequency_cm-1": 1098, "symmetry": "B1g", "relative_intensity": null, "raman_active": true, "kinetic_energy": "O 75%, Cr 25%", "motion": "stretches Cr–O"}, {"frequency_cm-1": 1100, "symmetry": "B3g", "relative_intensity": null, "raman_active": true, "kinetic_energy": "O 74%, Cr 26%", "motion": "stretches Cr–O"}, {"frequency_cm-1": 1100, "symmetry": "Au", "relative_intensity": null, "raman_active": false, "kinetic_energy": "O 75%, Cr 25%", "motion": "stretches Cr–O"}, {"frequency_cm-1": 1100, "symmetry": "B2u (∥ b)", "relative_intensity": 7, "raman_active": false, "kinetic_energy": "O 74%, Cr 26%", "motion": "stretches Cr–O"}, {"frequency_cm-1": 1102, "symmetry": "B2g", "relative_intensity": null, "raman_active": true, "kinetic_energy": "O 75%, Cr 25%", "motion": "stretches Cr–O"}]}, "ground_state": {"method": "r²SCAN+U", "program": "dft", "energy_above_hull_meV_per_atom": 15, "magnetic_order": "antiferromagnetic"}, "notes_on_the_results": {"notes": ["The second strongest line, at 865 cm⁻¹, is 97% as strong as the strongest, so a small error could make them change places.", "The Born charges, as means over directions and each element's atoms, are 3.90 for Cr and −1.62 for O. A line's dipole needn't follow from the mean Born charges, since their principal values run from 2.66 to 4.59 for Cr and from −4.37 to −0.14 for O.", "The remaining notes are on the crystal's structure and ground state.", "The crystal lies 15 meV per atom above another structure of this formula, one from the Materials Project in space group Pbcn too but with its atoms arranged differently."]}, "run_times": {"this_property": ["r²SCAN+U finite-difference Γ-point phonons with their ground state (68 atoms, 24 k-points, spin-polarised): 2.9 h on 16 vCPUs (AMD EPYC).", "r²SCAN+U single point with Berry-phase polarisation, 43 runs (68 atoms, 48 k-points, spin-polarised): 7.3 to 21 min each on 32 vCPUs, summing to 8.2 h.", "r²SCAN+U single point with Berry-phase polarisation, 9 runs (68 atoms, 48 k-points, spin-polarised): 84 to 93 s each on one H100 GPU, summing to 13 min.", "HSE06 single point (68 atoms, 8 k-points, spin-polarised): 2.6 min on 16 vCPUs (AMD EPYC).", "HSE06 DFPT permittivity and Born charges with their ground state (68 atoms, 8 k-points, further k-points of its own for the field's response, spin-polarised): 28 min on 32 vCPUs (AMD EPYC).", "Together these used 323 vCPU-hours and 13 min of an H100."]}}